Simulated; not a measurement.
{"formula": "Sr2CoSbN", "space_group": "P4/mmm", "property": "magnetocrystalline anisotropy and orbital moments", "method": {"name": "r²SCAN with spin–orbit coupling, in the projected form, by second variation, summed by tetrahedra", "program": "dft", "known_error": "On 20 ferromagnetic metals in our tests, given their measured structures and orders, it had the measured easy direction for 16 and the anisotropy constant within a factor of two for 10, but another order can reverse its sign. r²SCAN has no unique form for spins that can tilt. On 60 random magnets with small cells, in the DFT code but with smearing, older PAW data and coarser k-meshes, the spin–orbit part in its multicollinear form, which we trust less, differed from the projected form's by a median of 21%, and had the other sign for 6. In the projected form, second variation came within 10% of self-consistent runs for 56 of the 58 of those that had both."}, "notes": ["These values belong to the calculated collinear order, which may well not be the real one, and another order would have others.", "The anisotropy is for 0 K, and includes the dipolar energy. We haven't tested the orbital moments against measurements.", "The remaining notes are on the crystal's structure and ground state.", "r²SCAN can give a metal moments that are too large, or that the real one lacks, and can choose the wrong order.", "r²SCAN puts the magnetic metals Cr, Fe and Co too low in energy beside many of their compounds, so this crystal's energy above the hull may be too high."], "values": {"anisotropy_constant_MJ_per_m3": -0.62, "anisotropy_energy_meV_per_magnetic_atom": -0.45, "easy_plane_at_right_angles_to": "c", "direction_is_clear_of_the_k_point_error": true, "orbital_moments_μB": {"spins along c": {"Co": 0.069}, "spins along a": {"Co": 0.073}}}, "structure": {"cell": {"a": 5.666, "c": 3.603}, "sites": [["Sr", "2e", 0, 0.5, 0.5], ["Co", "1a", 0, 0, 0], ["Sb", "1c", 0.5, 0.5, 0], ["N", "1b", 0, 0, 0.5]], "relaxed_in": "r²SCAN", "starting_structure": "a calculated one from the Alexandria database"}, "ground_state": {"method": "r²SCAN", "program": "dft", "energy_above_hull_meV_per_atom": 71, "magnetic_order": "antiferromagnetic"}, "notes_on_the_results": {"notes": ["In the calculated order, spins are opposed in all of the Co–Co pairs at 3.60 Å. The real crystal's pattern can be another.", "Spin–orbit coupling is added to the collinear state by second variation. In r²SCAN the spin moments within atomic spheres are Co ±1.71 μB.", "The spins lie in the plane at right angles to c. Along c they cost 0.45 meV per magnetic atom more, so K = −0.62 MJ/m³, to within about 0.04 from the k-points and how they are summed.", "In meV per magnetic atom, the energy along a less that along c is made of −0.397 from spin–orbit coupling in second variation with smearing, −0.046 from removing the smearing and −0.008 from the dipolar fields between the atoms (without a sample's shape). Half the change in each element's spin–orbit energy is Sr +0.003, Co −0.082, Sb −0.301, N −0.019. That splits what two elements cause together equally between them, and would add up to the first part if second order were exact.", "Orbital moments are means over a site's atoms, projected on orthogonalised (Löwdin) atomic orbitals, in second variation, and positive where parallel to the atom's spin.", "The dipolar part is summed over the spin density of the run without spin–orbit coupling. It leaves out each atom's field on itself, taking an atom to be all the points that lie nearest to it.", "In its projected form, r²SCAN sees the spin density only along the direction that is being tested, so a tilt of the spins away from that direction has no exchange field.", "The finest k-mesh has 1,728 points. The directions' energies are summed on it by tetrahedra, which have no smearing but converge more slowly with the k-mesh. The density, the spin and orbital moments and the elements' shares have a Gaussian smearing of 0.1 eV. The PAW data and the cutoff, of 561 eV, are the defaults of the DFT code."]}, "run_times": {"this_property": ["r²SCAN single point (10 atoms, 6×6×6 k-mesh, spin-polarised): 17 s on 4 vCPUs (Intel Xeon).", "NumPy and SciPy, dipolar sum over the spin density: 5 s on 4 vCPUs (Intel Xeon).", "r²SCAN single point with force-theorem magnetic anisotropy, continued from the converged state (10 atoms, 6×6×6 k-mesh, 12×12×12 k-mesh for the non-self-consistent bands, spin-polarised): 3.6 min on 4 vCPUs (Intel Xeon).", "Together these used 16 vCPU-minutes."]}}